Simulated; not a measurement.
{"formula": "LaRuSn", "space_group": "C2/m", "property": "Bader charges", "method": {"name": "r²SCAN, with Bader's analysis of the density", "program": "our DFT code", "known_error": "In our tests on over 100 crystals, our DFT code's and VASP's mean charges of an element differed by 0.01 e in the median, and by about 0.3 e at most, in perchlorates, where our DFT code's match a calculation with all the electrons."}, "notes": ["A Bader charge is not an oxidation state: in a salt it's usually smaller, and in an alloy it also counts how the atoms share the space.", "Our own script averages the atoms' charges, and gives any maximum of the density on a bond between two like atoms of a non-metal or metalloid to those atoms.", "Electrons between the atoms, as in an electride, count as an atom's unless the density has a maximum there.", "The values leave out spin–orbit coupling."], "values": {"mean_charges_e": {"La": 1.3, "Ru": -0.99, "Sn": -0.31}, "mean_basin_volumes_Å3": {"La": 22.9, "Ru": 22.6, "Sn": 26.9}}, "structure": {"cell": {"a": 11.87, "b": 4.865, "c": 5.178, "beta": 104.31}, "sites": [["La", "4i", 0.13, 0, 0.3288], ["Ru", "4i", 0.1882, 0, 0.8498], ["Sn", "4i", 0.4085, 0, 0.1744]], "relaxed_in": "r²SCAN", "starting_structure": "a calculated one from the Open Quantum Materials Database"}, "ground_state": {"method": "r²SCAN", "program": "our DFT code", "energy_above_hull_meV_per_atom": 0, "magnetic_order": "none"}, "run_times": {"this_property": ["Our DFT code, r²SCAN single point with Bader charges (6 atoms, 640 k-points): 43 s on 4 vCPUs (AMD EPYC)."]}}